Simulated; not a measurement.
{"material": "amorphous Ca₀.₈Si₀.₂O₁.₂ on Si", "family": "amorphous insulators on silicon, germanium and other cubic channels", "design": {"channel": "Si", "host": "Ca", "guest": "Si", "share": 0.2, "nitrogen": 0}, "what": "one cell of amorphous Ca₀.₈Si₀.₂O₁.₂", "formula": "Ca40O60Si10", "method": "Quenched from the melt with the learned potential PET-MAD, which also gave the vibrations, and relaxed with its cell in r²SCAN (our DFT code). The gap with vibrations is from one snapshot, so its difference from the gap at rest is noisy. A gap is at Γ. It passes over one filled level for every 20 anions, and up to as many empty ones that are spread over fewer than ten atoms. Our DFT code is version 0.2.0, and VASP is version 6.6.1, in our patched build r10. PET-MAD gives forces in two ways, as the gradient of its energy and by a quicker direct prediction, which needn't agree with it. This cell was quenched with the gradient, and the glasses in the method's own check against measurements with the direct forces. The optical permittivity is from r²SCAN in VASP.", "check_against_measurements": {"summary": "This method failed its check, against internal photoemission from one group on 12 channels and photoemission from seven groups on silicon. Between channels, a change in the insulator's conduction edge over the channel's valence edge was 0.68 eV off (root mean square), where 0.5 was allowed and predicting no change gives 0.70. A change of insulator was 0.69 eV off for electrons, against 0.64, and 0.87 for holes, against 0.92. Without silica, both were about twice as far off as predicting no change. Against internal photoemission, the conduction edges of insulators other than silica lay 0.5 eV too low on silicon, on average, and 0.5 eV too high on germanium. Barriers for holes were 0.7 eV too high on average, and Al₂O₃'s and HfO₂'s on silicon 0.9 to 2.3 eV too high. Nine of the alloy channels weren't compared, SiGe among them. The channel's gap, which the barrier for electrons subtracts, is unchecked, as are the density, the permittivity and the bonds.", "properties": {}}, "caveats": ["By our own rule, a cell is partly crystallised if its cations' strongest Bragg peak is over half a perfect crystal's. Glassy ones have 0.15 to 0.4 of it, and some lie between.", "The hybrid's gaps of these glasses can miss those of real films by about 2 eV either way. Silica's is 9.9 eV against a measured 8.9 (Afanas'ev and Stesmans, 2000)."], "quench_ps": 13.8, "partly_crystallised": false, "density_g_cm3": 2.956, "optical_permittivity_zz": 3.026, "gap_ev": {"r2scan": 3.836, "hse06": 4.825, "dielectric_dependent_pbe0": 6.272, "dielectric_dependent_pbe0_with_vibrations": 5.995}, "cations": {"Ca": {"anions_around": 5.775, "median_bond_angstrom": 2.382}, "Si": {"anions_around": 4.0, "median_bond_angstrom": 1.64}}, "largest_force_left_ev_angstrom": 0.046, "structure_from_learned_potential": {"lattice_angstrom": [[11.697, 0.0, 0.0], [0.0, 11.697, 0.0], [0.0, 0.0, 11.697]], "sites_fractional": [["O", 0.663, 0.7791, 0.6536], ["Ca", 0.9283, 0.8833, 0.9461], ["O", 0.4353, 0.2545, 0.2636], ["O", 0.9018, 0.7634, 0.3667], ["O", 0.433, 0.9109, 0.3542], ["Ca", 0.8734, 0.4129, 0.6726], ["Ca", 0.0201, 0.05, 0.2284], ["Ca", 0.248, 0.6021, 0.3066], ["Ca", 0.6873, 0.1345, 0.5697], ["O", 0.2352, 0.2683, 0.0644], ["Ca", 0.4541, 0.095, 0.4241], ["O", 0.4832, 0.2524, 0.7657], ["O", 0.007, 0.8516, 0.1251], ["O", 0.5715, 0.5753, 0.6618], ["O", 0.9006, 0.0979, 0.5609], ["Si", 0.8421, 0.495, 0.1799], ["Ca", 0.1153, 0.4637, 0.5052], ["O", 0.6425, 0.6675, 0.4651], ["Si", 0.461, 0.8143, 0.2572], ["O", 0.2972, 0.0838, 0.8163], ["Ca", 0.8023, 0.3451, 0.9243], ["Ca", 0.8528, 0.9379, 0.4759], ["Ca", 0.6298, 0.3288, 0.239], ["O", 0.4946, 0.4474, 0.3671], ["O", 0.1844, 0.8654, 0.6623], ["O", 0.2307, 0.9999, 0.0138], ["Si", 0.0322, 0.7689, 0.4188], ["Ca", 0.4499, 0.5989, 0.4973], ["O", 0.3842, 0.2741, 0.478], ["O", 0.7127, 0.2063, 0.3752], ["Ca", 0.5802, 0.9171, 0.047], ["Ca", 0.3555, 0.7014, 0.0039], ["O", 0.0474, 0.7078, 0.9047], ["O", 0.8173, 0.6174, 0.1113], ["O", 0.745, 0.9807, 0.7018], ["Ca", 0.0317, 0.6572, 0.0929], ["O", 0.2941, 0.6656, 0.8176], ["Ca", 0.2439, 0.9056, 0.4328], ["O", 0.1453, 0.2844, 0.5985], ["O", 0.5367, 0.6409, 0.9623], ["Ca", 0.3273, 0.4198, 0.1318], ["O", 0.0427, 0.9001, 0.468], ["O", 0.977, 0.5027, 0.2162], ["O", 0.0233, 0.0037, 0.821], ["Ca", 0.3344, 0.2132, 0.6542], ["Ca", 0.5567, 0.8633, 0.5058], ["Ca", 0.5956, 0.6018, 0.268], ["Ca", 0.2011, 0.5223, 0.881], ["O", 0.7525, 0.4908, 0.2877], ["O", 0.743, 0.1624, 0.9044], ["O", 0.9336, 0.4185, 0.4952], ["Ca", 0.0811, 0.0202, 0.6275], ["O", 0.0872, 0.4785, 0.7081], ["Ca", 0.9483, 0.648, 0.7499], ["Ca", 0.3279, 0.1237, 0.1529], ["O", 0.5311, 0.4748, 0.1256], ["O", 0.7988, 0.5957, 0.6163], ["Si", 0.6738, 0.647, 0.5996], ["Si", 0.3393, 0.0063, 0.9255], ["O", 0.0379, 0.2194, 0.3165], ["O", 0.0401, 0.6665, 0.5138], ["Si", 0.3967, 0.3495, 0.3627], ["Si", 0.7107, 0.8615, 0.7622], ["Ca", 0.1943, 0.198, 0.4133], ["Ca", 0.2265, 0.686, 0.6321], ["O", 0.5117, 0.0458, 0.5999], ["O", 0.219, 0.3257, 0.8082], ["O", 0.9832, 0.1531, 0.0691], ["O", 0.7399, 0.2798, 0.6816], ["O", 0.6641, 0.997, 0.4167], ["Ca", 0.8705, 0.1258, 0.7581], ["O", 0.63, 0.4433, 0.9202], ["Ca", 0.5884, 0.0977, 0.8139], ["Ca", 0.0405, 0.3146, 0.1582], ["O", 0.3658, 0.8777, 0.8809], ["O", 0.5964, 0.8022, 0.2216], ["Ca", 0.164, 0.8471, 0.8449], ["O", 0.224, 0.5902, 0.0985], ["O", 0.4105, 0.7748, 0.5957], ["O", 0.2147, 0.0319, 0.2795], ["Si", 0.1101, 0.3387, 0.7233], ["Ca", 0.3569, 0.9484, 0.6731], ["O", 0.9984, 0.2777, 0.7808], ["O", 0.8212, 0.3734, 0.1135], ["Ca", 0.8167, 0.8235, 0.1983], ["O", 0.6364, 0.0953, 0.197], ["Ca", 0.4762, 0.724, 0.7739], ["O", 0.8559, 0.5104, 0.8418], ["O", 0.2701, 0.5705, 0.4914], ["O", 0.4474, 0.0726, 0.9851], ["O", 0.2689, 0.3946, 0.3216], ["O", 0.6002, 0.8804, 0.8435], ["Ca", 0.7415, 0.6268, 0.9322], ["Ca", 0.8608, 0.5762, 0.4303], ["Ca", 0.369, 0.2679, 0.9105], ["Ca", 0.8988, 0.2467, 0.4362], ["O", 0.7671, 0.916, 0.0433], ["Ca", 0.1094, 0.1478, 0.9268], ["O", 0.1394, 0.7597, 0.3266], ["Si", 0.5254, 0.5022, 0.9885], ["O", 0.3976, 0.4597, 0.9495], ["O", 0.4218, 0.6897, 0.3091], ["Si", 0.7095, 0.0792, 0.313], ["Ca", 0.5962, 0.3918, 0.7336], ["Ca", 0.1935, 0.8763, 0.165], ["O", 0.8105, 0.7827, 0.8178], ["O", 0.836, 0.025, 0.2848], ["Ca", 0.7965, 0.1028, 0.0713], ["O", 0.3903, 0.8416, 0.1395], ["O", 0.2672, 0.0636, 0.5348]]}, "structure_after_r2scan": {"lattice_angstrom": [[11.932, -0.059, -0.076], [-0.059, 11.288, -0.037], [-0.076, -0.037, 11.861]], "sites_fractional": [["O", 0.657, 0.7739, 0.6613], ["Ca", 0.9312, 0.8869, 0.9533], ["O", 0.4363, 0.2426, 0.272], ["O", 0.9039, 0.7629, 0.3684], ["O", 0.4386, 0.9201, 0.3554], ["Ca", 0.8697, 0.402, 0.6742], ["Ca", 0.0228, 0.0385, 0.2357], ["Ca", 0.2491, 0.6007, 0.3076], ["Ca", 0.6961, 0.1355, 0.5697], ["O", 0.2414, 0.264, 0.0644], ["Ca", 0.4583, 0.1044, 0.433], ["O", 0.4763, 0.2546, 0.7666], ["O", 0.0067, 0.843, 0.1289], ["O", 0.5618, 0.57, 0.6551], ["O", 0.9, 0.1075, 0.5623], ["Si", 0.8346, 0.4839, 0.1729], ["Ca", 0.1037, 0.468, 0.511], ["O", 0.6396, 0.6668, 0.4676], ["Si", 0.463, 0.8218, 0.2568], ["O", 0.2912, 0.0869, 0.8184], ["Ca", 0.7857, 0.3422, 0.9217], ["Ca", 0.8558, 0.9392, 0.478], ["Ca", 0.6262, 0.3222, 0.234], ["O", 0.4929, 0.4519, 0.3583], ["O", 0.1867, 0.8716, 0.6594], ["O", 0.2339, 0.9827, 0.0058], ["Si", 0.0323, 0.7707, 0.4209], ["Ca", 0.4444, 0.5978, 0.4948], ["O", 0.382, 0.288, 0.4797], ["O", 0.7079, 0.2106, 0.3798], ["Ca", 0.591, 0.9266, 0.0487], ["Ca", 0.3592, 0.7105, 0.0002], ["O", 0.0515, 0.7008, 0.9028], ["O", 0.8168, 0.6117, 0.1051], ["O", 0.7489, 0.979, 0.6938], ["Ca", 0.0264, 0.6467, 0.0871], ["O", 0.2925, 0.669, 0.8144], ["Ca", 0.2488, 0.9053, 0.4305], ["O", 0.1426, 0.2824, 0.6026], ["O", 0.5374, 0.6516, 0.963], ["Ca", 0.331, 0.4261, 0.1273], ["O", 0.0448, 0.9088, 0.4651], ["O", 0.9705, 0.4804, 0.1942], ["O", 0.0248, 0.9995, 0.8199], ["Ca", 0.3302, 0.228, 0.6531], ["Ca", 0.5584, 0.8653, 0.5082], ["Ca", 0.5933, 0.6025, 0.2703], ["Ca", 0.192, 0.5323, 0.8826], ["O", 0.7554, 0.4934, 0.2849], ["O", 0.7489, 0.1478, 0.9109], ["O", 0.9266, 0.4157, 0.4974], ["Ca", 0.0855, 0.0308, 0.6255], ["O", 0.0796, 0.4823, 0.708], ["Ca", 0.9438, 0.6464, 0.7523], ["Ca", 0.335, 0.1084, 0.1544], ["O", 0.5305, 0.477, 0.1228], ["O", 0.7886, 0.5874, 0.6188], ["Si", 0.6668, 0.6417, 0.6004], ["Si", 0.3412, 0.0061, 0.9222], ["O", 0.0465, 0.2183, 0.3186], ["O", 0.0367, 0.6689, 0.5184], ["Si", 0.3969, 0.3503, 0.3584], ["Si", 0.713, 0.8622, 0.7624], ["Ca", 0.2014, 0.1996, 0.4089], ["Ca", 0.229, 0.6869, 0.6316], ["O", 0.5209, 0.0468, 0.6024], ["O", 0.2159, 0.3333, 0.8094], ["O", 0.994, 0.1427, 0.0732], ["O", 0.7321, 0.2718, 0.7036], ["O", 0.6722, 0.991, 0.4169], ["Ca", 0.8733, 0.1178, 0.7639], ["O", 0.6218, 0.4466, 0.9178], ["Ca", 0.595, 0.1027, 0.806], ["Ca", 0.0659, 0.3061, 0.159], ["O", 0.3766, 0.8798, 0.8702], ["O", 0.5947, 0.8043, 0.2217], ["Ca", 0.1647, 0.8496, 0.8399], ["O", 0.2232, 0.6035, 0.1003], ["O", 0.4083, 0.7763, 0.5932], ["O", 0.2138, 0.0241, 0.2763], ["Si", 0.1078, 0.3395, 0.7252], ["Ca", 0.359, 0.9551, 0.6716], ["O", 0.0009, 0.273, 0.7813], ["O", 0.7916, 0.3595, 0.1126], ["Ca", 0.8177, 0.8142, 0.1992], ["O", 0.6427, 0.0955, 0.1981], ["Ca", 0.4761, 0.7275, 0.7724], ["O", 0.8489, 0.5079, 0.8411], ["O", 0.2657, 0.5657, 0.4898], ["O", 0.4434, 0.079, 0.9852], ["O", 0.2729, 0.3914, 0.3092], ["O", 0.6092, 0.8874, 0.8452], ["Ca", 0.738, 0.6313, 0.9314], ["Ca", 0.8497, 0.5766, 0.4361], ["Ca", 0.3664, 0.2695, 0.9097], ["Ca", 0.9003, 0.2436, 0.4211], ["O", 0.7744, 0.9142, 0.0514], ["Ca", 0.1135, 0.1441, 0.928], ["O", 0.1369, 0.7559, 0.3323], ["Si", 0.5232, 0.5085, 0.9885], ["O", 0.3951, 0.4695, 0.9516], ["O", 0.4194, 0.6941, 0.3081], ["Si", 0.7107, 0.0796, 0.316], ["Ca", 0.5913, 0.3934, 0.7347], ["Ca", 0.1931, 0.8609, 0.1627], ["O", 0.8134, 0.7858, 0.8189], ["O", 0.8399, 0.0372, 0.2915], ["Ca", 0.8058, 0.112, 0.082], ["O", 0.3933, 0.8542, 0.1412], ["O", 0.2766, 0.069, 0.5323]]}, "run_times": ["r²SCAN and HSE06 on the channel's crystal in our DFT code (8 atoms): 26 s on 16 vCPUs (Intel Xeon).", "melt and quench of the insulator on the channel with PET-MAD, 10 runs (225 atoms): 544 to 1,402 s each on 16 vCPUs (AMD EPYC, Intel Xeon).", "r²SCAN relaxation of the stack in our DFT code, 10 runs (225 atoms): 125 to 581 s each on 16 vCPUs (AMD EPYC, Intel Xeon).", "melt, quench and vibrations of the glass with PET-MAD, on its energy's gradient, 6 runs (110 atoms): 2,086 to 2,393 s each on 4 vCPUs (Intel Xeon).", "r²SCAN relaxation of the glass in our DFT code, 6 runs (110 atoms): 94 to 356 s each on 16 vCPUs (AMD EPYC, Intel Xeon).", "levels of the glass in our DFT code, once with HSE06 and twice with dielectric-dependent PBE0, 6 runs (110 atoms): 266 to 454 s each on 16 vCPUs (AMD EPYC, Intel Xeon)."]}